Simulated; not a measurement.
{"material": "amorphous Hf₀.₉B₀.₁O₁.₉₅ on monolayer MoS₂", "family": "amorphous insulators on monolayer channels", "design": {"channel": "MoS2", "host": "Hf", "guest": "B", "share": 0.1, "nitrogen": 0}, "what": "one periodic stack of amorphous Hf₀.₉B₀.₁O₁.₉₅ and monolayer MoS₂, with two interfaces", "formula": "Hf34Mo12B4H8O78S24", "method": "A stack is periodic, with one perfect trigonal prismatic sheet of 12 formula units between the two faces of a film of the insulator. The film was melted and quenched alone by the learned potential PET-MAD, with every mass set to 25 u, and four hydrogens on each face, which extra anions balance (two H₂O in an oxide). Restraints kept it within 21 Å, the anions apart, and each hydrogen on an anion near its face. That potential, with D3's dispersion, laid the sheet on the film and set the stack's height. Then r²SCAN+rVV10 relaxed its atoms for up to about eight steps at Γ, and r²SCAN at one other k-point lined up the sheet and the film's middle by the potentials at their atoms. The insulator's edges are medians over 6 cells of the glass alone, which PET-MAD quenched and r²SCAN relaxed. They are from PBE0 with 1/ε∞ of exact exchange, in one snapshot of PET-MAD's zero-point and 300 K vibrations. The sheet is cut from the 2H crystal, as r²SCAN+rVV10 relaxes that. Its edges are the free sheet's in HSE06, each moved as spin–orbit coupling moves r²SCAN's. The code is our DFT code, but for the crystal, the spin–orbit shifts and the glass's ε∞, which are VASP's.", "check_against_measurements": {"summary": "This method failed its check, against 20 barriers for holes by photoemission on MoS₂ and WS₂ of one or more layers. A change of insulator was 1.31 eV off (root mean square), where 0.5 was allowed and predicting no change gives 1.28. The values were 1.0 eV off, and the worst, one each of TiO₂ and ZnO, 2.5 eV. Three changes of channel on silica were 0.95 eV off, against 0.57. Six conduction edges by internal photoemission were from 0.4 eV too low to 1.4 eV too high. These figures are from before hydrogen was tethered to the anions in the melt. The channel's gap, which the barrier for electrons subtracts, is unchecked, as are the density, the permittivity and the bonds.", "properties": {}}, "caveats": ["The barriers rest on the dipoles of the film's faces, which the potential and the assumed amount of hydrogen set, and the standard errors leave that out. The potential feels no long-range field, and nothing keeps a film unpolarised. So a stack's barriers are for the film's middle, between faces whose own can differ by 2 eV. An insulator that is grown on a sheet may meet it quite differently, and its screening of the sheet's gap isn't included.", "A stack has a gap if r²SCAN gives it over 0.3 eV at its one k-point. The others are averaged in, and the mean is unsound if they are the majority.", "By our own rule, a cell is partly crystallised if its cations' strongest Bragg peak is over half a perfect crystal's. Glassy ones have 0.15 to 0.4 of it, and some lie between.", "The hybrid's gaps of these glasses can miss those of real films by about 2 eV either way. Silica's is 9.9 eV against a measured 8.9 (Afanas'ev and Stesmans, 2000).", "The quick quench leaves defects in some films, such as molecules of water, or silicon with under four anions."], "against_photoemission": "This very pair wasn't compared. In the check's HfO₂ on multilayer MoS₂, the barrier for holes is 0.19 eV above the median of 2 series of measurements (whose values span 0.2 eV). This design may miss by another amount.", "this_stack": {"electron_barrier_ev": 2.406, "hole_barrier_ev": 1.78, "r2scan_gap_at_one_k_point_ev": 2.132}, "mean_of_all_stacks": {"electron_barrier_ev": 2.226, "hole_barrier_ev": 1.955, "percent_with_a_gap": 100.0}, "partly_crystallised": false, "strongest_bragg_peak_of_the_cations": 0.215, "closest_pair_across_without_hydrogen": {"atoms": "S–O", "angstrom": 2.93}, "hydrogens_on_no_anion": 0, "oxygens_with_two_or_more_hydrogens": 2, "quench_ps": 13.8, "structure_from_learned_potential": {"lattice_angstrom": [[11.0, 0.0, 0.0], [-5.5, 9.526, 0.0], [0.0, 0.0, 24.397]], "sites_fractional": [["Mo", 0.1696, 0.6725, 0.0594], ["S", 0.8379, 0.3428, 0.0006], ["S", 0.8371, 0.3391, 0.1245], ["Mo", 0.3368, 0.0064, 0.0591], ["S", 0.0019, 0.6716, 0.9962], ["S", 0.0057, 0.6755, 0.124], ["Mo", 0.1701, 0.1726, 0.0593], ["S", 0.8375, 0.8386, 0.9951], ["S", 0.8366, 0.839, 0.1228], ["Mo", 0.3371, 0.5058, 0.0588], ["S", 0.004, 0.1738, 0.9958], ["S", 0.0035, 0.1708, 0.1233], ["Mo", 0.5033, 0.838, 0.0581], ["S", 0.169, 0.5054, 0.9958], ["S", 0.1726, 0.5078, 0.1234], ["Mo", 0.5038, 0.3395, 0.0596], ["S", 0.1697, 0.0061, 0.9955], ["S", 0.1703, 0.0065, 0.123], ["Mo", 0.6707, 0.6722, 0.0589], ["S", 0.3373, 0.3386, 0.9955], ["S", 0.3366, 0.3398, 0.1228], ["Mo", 0.8376, 0.005, 0.0587], ["S", 0.5043, 0.6715, 0.9944], ["S", 0.5036, 0.6724, 0.1221], ["Mo", 0.6686, 0.1708, 0.0605], ["S", 0.3354, 0.8388, 0.9951], ["S", 0.3378, 0.8397, 0.1225], ["Mo", 0.8369, 0.509, 0.0615], ["S", 0.5048, 0.1736, 0.9959], ["S", 0.5019, 0.1725, 0.1236], ["Mo", 0.0034, 0.8392, 0.0593], ["S", 0.6717, 0.5054, 0.9962], ["S", 0.6683, 0.5067, 0.124], ["Mo", 0.0057, 0.3393, 0.0608], ["S", 0.671, 0.0071, 0.9952], ["S", 0.6701, 0.0018, 0.1219], ["B", 0.2222, 0.9524, 0.6494], ["Hf", 0.232, 0.8403, 0.4805], ["O", 0.3989, 0.5539, 0.4689], ["O", 0.0809, 0.8984, 0.6425], ["O", 0.0944, 0.4009, 0.5209], ["O", 0.1089, 0.1668, 0.5965], ["O", 0.9038, 0.2826, 0.5982], ["O", 0.0623, 0.0104, 0.7496], ["O", 0.1215, 0.2791, 0.713], ["O", 0.7828, 0.8112, 0.2759], ["O", 0.4584, 0.4154, 0.8245], ["Hf", 0.5615, 0.6268, 0.8097], ["O", 0.5371, 0.729, 0.6621], ["O", 0.5384, 0.2765, 0.6204], ["Hf", 0.4088, 0.1772, 0.4753], ["O", 0.917, 0.4696, 0.4077], ["O", 0.1679, 0.8304, 0.3262], ["O", 0.0223, 0.5796, 0.8276], ["Hf", 0.5665, 0.0144, 0.7905], ["O", 0.1995, 0.9999, 0.4967], ["O", 0.4055, 0.8636, 0.5286], ["Hf", 0.9895, 0.2001, 0.5394], ["Hf", 0.4898, 0.0904, 0.6655], ["O", 0.3493, 0.4159, 0.354], ["O", 0.5526, 0.1368, 0.852], ["Hf", 0.1603, 0.2053, 0.3677], ["O", 0.1254, 0.3549, 0.4079], ["Hf", 0.7568, 0.3247, 0.4591], ["O", 0.5946, 0.3521, 0.4363], ["O", 0.3785, 0.4488, 0.6157], ["Hf", 0.8845, 0.6595, 0.8159], ["O", 0.8101, 0.2569, 0.8874], ["O", 0.5649, 0.2792, 0.3156], ["O", 0.1071, 0.4035, 0.8173], ["Hf", 0.0255, 0.4922, 0.5717], ["O", 0.6977, 0.6141, 0.7515], ["Hf", 0.0326, 0.0583, 0.6772], ["Hf", 0.6567, 0.1619, 0.304], ["O", 0.0414, 0.7531, 0.4446], ["Hf", 0.7079, 0.4469, 0.5901], ["Hf", 0.6254, 0.014, 0.5342], ["O", 0.8436, 0.8538, 0.6719], ["O", 0.8632, 0.8341, 0.5242], ["O", 0.1368, 0.5414, 0.3402], ["O", 0.5421, 0.1619, 0.7462], ["O", 0.4546, 0.0017, 0.3273], ["O", 0.3878, 0.6436, 0.8482], ["Hf", 0.2248, 0.6514, 0.8031], ["O", 0.8049, 0.0012, 0.5594], ["O", 0.9179, 0.5815, 0.6161], ["O", 0.9012, 0.3906, 0.7275], ["O", 0.701, 0.5388, 0.6646], ["O", 0.2808, 0.9413, 0.6972], ["O", 0.2348, 0.151, 0.3033], ["Hf", 0.4737, 0.5736, 0.543], ["Hf", 0.8108, 0.0603, 0.4173], ["Hf", 0.9721, 0.306, 0.6779], ["O", 0.575, 0.1643, 0.5042], ["B", 0.7657, 0.865, 0.5419], ["O", 0.6334, 0.5395, 0.5488], ["Hf", 0.9084, 0.7143, 0.6725], ["O", 0.6216, 0.7848, 0.5393], ["O", 0.8126, 0.1774, 0.4893], ["O", 0.6167, 0.8322, 0.779], ["O", 0.864, 0.0898, 0.6823], ["Hf", 0.5184, 0.3869, 0.365], ["O", 0.3442, 0.2094, 0.4027], ["Hf", 0.0706, 0.6652, 0.3726], ["O", 0.6711, 0.9673, 0.3459], ["Hf", 0.6819, 0.8873, 0.701], ["O", 0.9935, 0.7274, 0.7431], ["O", 0.8544, 0.3107, 0.2886], ["O", 0.3578, 0.6593, 0.5821], ["O", 0.5924, 0.0533, 0.6078], ["Hf", 0.539, 0.2828, 0.8086], ["O", 0.7698, 0.1457, 0.7927], ["O", 0.524, 0.3757, 0.7268], ["Hf", 0.8907, 0.354, 0.8068], ["O", 0.275, 0.1864, 0.6831], ["O", 0.4723, 0.71, 0.361], ["O", 0.956, 0.1533, 0.3524], ["Hf", 0.3287, 0.2485, 0.6045], ["O", 0.3246, 0.8632, 0.8043], ["Hf", 0.6834, 0.7792, 0.3453], ["O", 0.2461, 0.6453, 0.7265], ["O", 0.0479, 0.8394, 0.8404], ["O", 0.7273, 0.675, 0.8534], ["O", 0.6596, 0.5877, 0.3551], ["O", 0.9925, 0.0995, 0.467], ["O", 0.815, 0.8716, 0.4088], ["B", 0.6328, 0.5038, 0.7143], ["Hf", 0.2989, 0.54, 0.3999], ["Hf", 0.3055, 0.307, 0.75], ["O", 0.1278, 0.4861, 0.6396], ["O", 0.8977, 0.6385, 0.3228], ["Hf", 0.3381, 0.5824, 0.6707], ["O", 0.3747, 0.2965, 0.5247], ["O", 0.5572, 0.9709, 0.7073], ["O", 0.1781, 0.7002, 0.5474], ["O", 0.6084, 0.9438, 0.4495], ["Hf", 0.4737, 0.8875, 0.3871], ["O", 0.2668, 0.7203, 0.4198], ["O", 0.3928, 0.5171, 0.7398], ["O", 0.8331, 0.4338, 0.5288], ["Hf", 0.1829, 0.942, 0.7821], ["Hf", 0.2839, 0.0281, 0.3442], ["B", 0.3196, 0.7408, 0.5562], ["O", 0.6267, 0.0989, 0.2283], ["O", 0.3151, 0.1526, 0.7974], ["O", 0.3712, 0.9882, 0.4268], ["Hf", 0.9932, 0.9145, 0.4586], ["O", 0.7505, 0.428, 0.8159], ["O", 0.7571, 0.2094, 0.3896], ["Hf", 0.9642, 0.3493, 0.3547], ["O", 0.1058, 0.0031, 0.3889], ["O", 0.3162, 0.0337, 0.6093], ["H", 0.7974, 0.6047, 0.3356], ["H", 0.823, 0.8948, 0.2539], ["H", 0.7034, 0.1545, 0.2039], ["H", 0.9186, 0.7122, 0.2964], ["H", 0.7048, 0.2014, 0.8798], ["H", 0.3789, 0.6313, 0.8875], ["H", 0.1298, 0.3727, 0.8507], ["H", 0.8229, 0.3084, 0.9214]]}, "structure_after_r2scan": {"lattice_angstrom": [[11.0, 0.0, 0.0], [-5.5, 9.526, 0.0], [0.0, 0.0, 24.397]], "sites_fractional": [["Mo", 0.2026, 0.7073, 0.0589], ["S", 0.8711, 0.3781, 0.998], ["S", 0.8691, 0.3733, 0.1238], ["Mo", 0.3695, 0.0405, 0.0583], ["S", 0.0351, 0.7065, 0.9951], ["S", 0.0375, 0.7094, 0.1235], ["Mo", 0.2028, 0.207, 0.0583], ["S", 0.8696, 0.873, 0.994], ["S", 0.8694, 0.8742, 0.1222], ["Mo", 0.3695, 0.5403, 0.0586], ["S", 0.0368, 0.2085, 0.9942], ["S", 0.0359, 0.2056, 0.1226], ["Mo", 0.5352, 0.8729, 0.0581], ["S", 0.2024, 0.5403, 0.9948], ["S", 0.2037, 0.5409, 0.123], ["Mo", 0.5363, 0.3739, 0.0588], ["S", 0.2027, 0.0403, 0.9942], ["S", 0.2031, 0.0408, 0.1224], ["Mo", 0.7025, 0.7072, 0.0584], ["S", 0.3699, 0.3738, 0.9945], ["S", 0.3689, 0.3733, 0.1226], ["Mo", 0.8702, 0.0404, 0.0576], ["S", 0.5357, 0.7063, 0.9941], ["S", 0.5358, 0.7072, 0.1224], ["Mo", 0.702, 0.2068, 0.0591], ["S", 0.3682, 0.8731, 0.9942], ["S", 0.3699, 0.8743, 0.1226], ["Mo", 0.8694, 0.5426, 0.0604], ["S", 0.5366, 0.2078, 0.9946], ["S", 0.5351, 0.2067, 0.1228], ["Mo", 0.0364, 0.8741, 0.0585], ["S", 0.7037, 0.5405, 0.995], ["S", 0.7011, 0.5412, 0.1234], ["Mo", 0.0371, 0.3738, 0.0595], ["S", 0.702, 0.0403, 0.9943], ["S", 0.7039, 0.0384, 0.121], ["B", 0.2118, 0.9414, 0.6486], ["Hf", 0.222, 0.8312, 0.4815], ["O", 0.3901, 0.548, 0.4705], ["O", 0.0702, 0.8877, 0.6421], ["O", 0.087, 0.3959, 0.521], ["O", 0.1008, 0.1603, 0.5967], ["O", 0.8965, 0.2756, 0.5984], ["O", 0.0567, 0.0059, 0.7485], ["O", 0.1175, 0.2731, 0.7124], ["O", 0.7747, 0.8014, 0.2771], ["O", 0.4458, 0.4033, 0.8243], ["Hf", 0.5503, 0.6147, 0.8085], ["O", 0.5286, 0.7199, 0.6625], ["O", 0.5298, 0.2673, 0.6198], ["Hf", 0.4026, 0.1678, 0.4747], ["O", 0.9086, 0.4616, 0.4075], ["O", 0.1588, 0.821, 0.3268], ["O", 0.0083, 0.5676, 0.8266], ["Hf", 0.5534, 0.0009, 0.7915], ["O", 0.1907, 0.9912, 0.4967], ["O", 0.3982, 0.8551, 0.5284], ["Hf", 0.983, 0.1951, 0.5391], ["Hf", 0.4787, 0.0824, 0.6664], ["O", 0.3415, 0.4075, 0.3559], ["O", 0.5389, 0.1225, 0.8536], ["Hf", 0.1535, 0.1976, 0.3681], ["O", 0.1161, 0.3465, 0.4086], ["Hf", 0.7502, 0.317, 0.459], ["O", 0.5869, 0.3428, 0.4363], ["O", 0.3693, 0.4395, 0.6151], ["Hf", 0.8723, 0.6475, 0.8147], ["O", 0.7922, 0.2473, 0.8896], ["O", 0.5636, 0.2776, 0.3153], ["O", 0.0914, 0.3957, 0.8218], ["Hf", 0.017, 0.4857, 0.5725], ["O", 0.6917, 0.6034, 0.751], ["Hf", 0.0229, 0.0484, 0.6761], ["Hf", 0.6488, 0.155, 0.3045], ["O", 0.0327, 0.7448, 0.4448], ["Hf", 0.6988, 0.4381, 0.5895], ["Hf", 0.6168, 0.0059, 0.5349], ["O", 0.8331, 0.8451, 0.6715], ["O", 0.8568, 0.8281, 0.5256], ["O", 0.1295, 0.5332, 0.3408], ["O", 0.5299, 0.149, 0.7478], ["O", 0.4484, 0.9976, 0.3299], ["O", 0.378, 0.631, 0.8482], ["Hf", 0.2121, 0.638, 0.8054], ["O", 0.7986, 0.9965, 0.5598], ["O", 0.9084, 0.573, 0.6162], ["O", 0.8875, 0.3741, 0.7283], ["O", 0.6892, 0.5288, 0.6635], ["O", 0.27, 0.9302, 0.6969], ["O", 0.2278, 0.1432, 0.3034], ["Hf", 0.4669, 0.569, 0.5443], ["Hf", 0.8038, 0.052, 0.4177], ["Hf", 0.9658, 0.2982, 0.6781], ["O", 0.5692, 0.1571, 0.5046], ["B", 0.7596, 0.8599, 0.5431], ["O", 0.6246, 0.5312, 0.5486], ["Hf", 0.8966, 0.7052, 0.6722], ["O", 0.6152, 0.7794, 0.5406], ["O", 0.8074, 0.1715, 0.4891], ["O", 0.6049, 0.8201, 0.7784], ["O", 0.8567, 0.0827, 0.683], ["Hf", 0.5116, 0.3795, 0.3653], ["O", 0.3375, 0.1996, 0.4023], ["Hf", 0.0632, 0.6564, 0.3735], ["O", 0.6627, 0.9583, 0.3469], ["Hf", 0.6722, 0.8804, 0.7008], ["O", 0.9855, 0.7212, 0.7422], ["O", 0.8474, 0.2972, 0.2882], ["O", 0.3506, 0.6534, 0.5834], ["O", 0.5801, 0.0423, 0.6084], ["Hf", 0.5262, 0.2694, 0.8101], ["O", 0.7574, 0.131, 0.7951], ["O", 0.5183, 0.3637, 0.7274], ["Hf", 0.8758, 0.3393, 0.8082], ["O", 0.2702, 0.1757, 0.6819], ["O", 0.4643, 0.7012, 0.3623], ["O", 0.9484, 0.1442, 0.3532], ["Hf", 0.3203, 0.2399, 0.6033], ["O", 0.311, 0.85, 0.8048], ["Hf", 0.6737, 0.77, 0.3464], ["O", 0.2382, 0.6301, 0.7294], ["O", 0.035, 0.828, 0.8395], ["O", 0.7146, 0.6619, 0.8527], ["O", 0.6526, 0.58, 0.3567], ["O", 0.9856, 0.0913, 0.4674], ["O", 0.8067, 0.8623, 0.4094], ["B", 0.6245, 0.4923, 0.714], ["Hf", 0.29, 0.532, 0.401], ["Hf", 0.2981, 0.2937, 0.7488], ["O", 0.1195, 0.4797, 0.6402], ["O", 0.8896, 0.6268, 0.3227], ["Hf", 0.3298, 0.5718, 0.6712], ["O", 0.3641, 0.2845, 0.5238], ["O", 0.5471, 0.9624, 0.7077], ["O", 0.1704, 0.6936, 0.549], ["O", 0.6008, 0.9372, 0.4502], ["Hf", 0.4657, 0.8792, 0.3882], ["O", 0.2576, 0.7115, 0.4209], ["O", 0.3888, 0.5042, 0.738], ["O", 0.8255, 0.4266, 0.5285], ["Hf", 0.1709, 0.9289, 0.7815], ["Hf", 0.2741, 0.0184, 0.3445], ["B", 0.3121, 0.734, 0.5567], ["O", 0.6044, 0.0798, 0.2304], ["O", 0.3046, 0.1398, 0.7972], ["O", 0.3625, 0.9786, 0.4282], ["Hf", 0.9845, 0.9056, 0.4591], ["O", 0.738, 0.4147, 0.8163], ["O", 0.7501, 0.2015, 0.3895], ["Hf", 0.9569, 0.3407, 0.3546], ["O", 0.0979, 0.9959, 0.3896], ["O", 0.3061, 0.0225, 0.6088], ["H", 0.7905, 0.5947, 0.3363], ["H", 0.8126, 0.8798, 0.2524], ["H", 0.6778, 0.113, 0.2034], ["H", 0.9088, 0.6995, 0.296], ["H", 0.6864, 0.1893, 0.8816], ["H", 0.3559, 0.5906, 0.8845], ["H", 0.1188, 0.3392, 0.8429], ["H", 0.8052, 0.309, 0.9203]]}, "definitions": "The barrier for holes is the channel's valence edge less the insulator's, and that for electrons is the insulator's conduction edge less the channel's. By our own rule, the glass's valence edge passes over one filled level for every 20 anions, which in oxides usually puts it 0.2 to 0.7 eV under the highest, and with nitrogen can put it further. Its conduction edge passes over up to as many empty levels that are spread over fewer than ten atoms.", "run_times": ["r²SCAN and HSE06 on the channel in our DFT code, 2 runs (3 to 12 atoms): 8 to 30 s each on 16 vCPUs (AMD EPYC, Intel Xeon).", "melt, quench and vibrations of the glass with PET-MAD, 6 runs (103 atoms): 1,745 to 2,161 s each on 4 vCPUs (AMD EPYC).", "r²SCAN relaxation of the glass in our DFT code, 6 runs (103 atoms): 133 to 695 s each on 16 vCPUs (AMD EPYC, Intel Xeon).", "levels of the glass in our DFT code, once with HSE06 and twice with dielectric-dependent PBE0, 6 runs (103 atoms): 471 to 980 s each on 16 vCPUs (AMD EPYC).", "melt and quench of the film with PET-MAD, 16 runs (124 atoms): 748 to 2,413 s each on 4 vCPUs (AMD EPYC, Intel Xeon).", "relaxation of the sheet on the film with PET-MAD and D3, 16 runs (160 atoms): 231 to 644 s each on 4 vCPUs (AMD EPYC, Intel Xeon).", "r²SCAN+rVV10 relaxation of the stack in our DFT code, 15 runs (160 atoms): 90 to 228 s each on 16 vCPUs (AMD EPYC, Intel Xeon).", "r²SCAN+rVV10 relaxation of the stack in our DFT code, with no result as it stopped with an error, 2 runs: 203 s each on 16 vCPUs (Intel Xeon)."]}